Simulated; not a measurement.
{"formula": "AgScSe2", "space_group": "P-3m1", "property": "point defect", "of": {"defect": "Se vacancy"}, "method": {"name": "HSE06 supercell at one k-point, with the atoms held where r²SCAN left them after a search in PBEsol, and corrected for its size", "program": "VASP 6.6.1, with our DFT code for the band gap and the permittivities, our DFT code for the step to the valence-band top, and pydefect 0.10.1 for the correction", "known_error": "Seven anion vacancies' levels were 0.5 eV from measured ones on average. Any check of this hybrid's levels against measurement, here or in the notes, used r²SCAN's step from the supercell's highest filled level to the valence-band top. None was repeated with the hybrid's own step, which is used here. That step is calculated in our DFT code, and is taken to be the same in VASP."}, "notes": ["Charges from +2 to 0 were calculated, in a supercell of 48 atoms whose images lie 10.2 Å apart. There, at one mean-value k-point, away from Γ, VASP relaxed seven defect structures with PBEsol, and then, with r²SCAN, the best at each charge that the defect held. A relaxation stops, often at its first step in the second functional, once it is predicted to gain under 4 meV more in the first or 8 meV in the second, and that gain is counted. One that runs out of steps may have up to 50 meV left. The size correction (after Kumagai and Oba) uses a static permittivity of 16 to 27 by axis.", "The remaining notes are on the crystal's structure and ground state.", "r²SCAN puts Cu's and Ag's filled d levels too high, so such a compound's gap is typically 0.6 to 1.1 eV too narrow, and can close."], "caution": "Some of these results are doubtful; see the notes after them.", "structure": {"cell": {"a": 3.896, "c": 6.627}, "sites": [["Ag", "1a", 0, 0, 0], ["Sc", "1b", 0, 0, 0.5], ["Se", "2d", "1/3", "2/3", 0.2683]], "relaxed_in": "r²SCAN", "starting_structure": "a calculated one from the Materials Project"}, "values": {"host_band_gap_eV": 1.52, "stable_charges": [2, 0], "further_charges_may_be_stable": true, "transition_levels": [{"charges": "+2/0", "above_valence_band_eV": 0.57, "below_conduction_band_eV": 0.95}]}, "ground_state": {"method": "r²SCAN", "program": "our DFT code", "energy_above_hull_meV_per_atom": 0, "magnetic_order": "none"}, "notes_on_the_results": {"notes": ["VASP then ran HSE06 on three of the defect's structures and on the perfect cell, with the atoms held. Those are the states that were stable in r²SCAN or might become so, and the hybrid hasn't tested any other charge. The valence-band top is the perfect cell's highest level, moved by HSE06's own step from its k-point to the true top, and the gap of 1.5 eV is HSE06's by our DFT code. The step from the perfect cell's highest filled level to the valence-band top is 0.46 eV, by two HSE06 runs in our DFT code on r²SCAN's structures: the perfect supercell at its one k-point, and the crystal's own cell on a k-mesh. Having only one k-point shifts that level, usually downwards through the exact exchange, and counting the step from it cancels that error.", "As the Fermi level rises through the gap, the defect's charge goes from +2 to 0. (+2/0) lies 0.57 eV above the valence-band top and 0.95 eV below the conduction-band bottom. It takes more than one electron at once (negative U), and there the charge +1 lies 0.20 eV higher. No negative state was found to be stable in the gap.", "Counting from the valence-band top, the study from r²SCAN's energies, in the same gap, has (+2/0) at 0.43 eV.", "At a charge of +2, its 3 nearest Sc (at first 2.72 Å away) move about 0.25 Å outwards, and its 3 nearest Ag (at first 2.87 Å away) move about 0.05 Å outwards. At a charge of 0, its 3 nearest Sc (at first 2.72 Å away) move about 0.2 Å outwards, and its 3 nearest Ag (at first 2.87 Å away) move about 0.9 Å inwards.", "No run was made at a negative charge, since the search stops where PBEsol shows no level of the defect's own for more electrons, so such a state isn't ruled out."]}, "run_times": {"this_property": ["Our DFT code, r²SCAN single point (4 atoms, 144 k-points): 5 s on 4 vCPUs (AMD EPYC).", "Our DFT code, HSE06 single point with band energies (4 atoms, 196 k-points, bands at 3 k-points): 34 s on 16 vCPUs (AMD EPYC).", "Our DFT code, r²SCAN single point with band energies (4 atoms, 243 k-points, bands at 4 k-points): 5 s on 4 vCPUs (AMD EPYC).", "Our DFT code, r²SCAN DFPT Γ-point phonons, permittivity and Born charges with their ground state (4 atoms, 196 k-points, 405-point k-mesh for the density and further k-points of its own for the field's response): 72 s on 4 vCPUs (AMD EPYC).", "pydefect, finite-size charge corrections, 9 runs: 2 to 3 s each on 4 vCPUs, summing to 20 s.", "Our DFT code, HSE06 single point of the perfect supercell for the step to the valence-band top (48 atoms, 1 k-point): 26 s on 16 vCPUs (Intel Xeon).", "Our DFT code, HSE06 single point with band edges for the step to the valence-band top (4 atoms, 256 k-points): 13 s on 16 vCPUs (Intel Xeon).", "Its runs, timed or not, include those on the perfect crystal, and the semilocal search for the defect's structures."]}}